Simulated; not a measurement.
{"formula": "SnO2", "space_group": "P4_2/mnm", "property": "point defect", "of": {"defect": "Al on Sn's site"}, "method": {"name": "HSE06 supercell at one k-point, with the atoms held where r²SCAN left them after a search in PBEsol, and corrected for its size", "program": "VASP 6.6.1, with our DFT code for the band gap and the permittivities, and pydefect 0.10.1 for the correction", "known_error": "Only two deep acceptors' levels were checked, which were 0.06 and 0.13 eV deeper than measured."}, "notes": ["Charges from +3 to −1 were calculated, in a supercell of 72 atoms whose images lie 9.5 Å apart. There, at one mean-value k-point, away from Γ, VASP relaxed 14 defect structures with PBEsol, and then, with r²SCAN, the best at each charge that the defect held. A relaxation stops, often at its first step in the second functional, once it is predicted to gain under 4 meV more in the first or 8 meV in the second, and that gain is counted. One that runs out of steps may have up to 50 meV left. The size correction (after Kumagai and Oba) uses a static permittivity of 9.6 to 11.9 by axis.", "This Al has no valence electron left to give once the defect's charge is −1, so at +1 the further holes are on the host's atoms, some of which may have formed a new bond. Only the nearest neighbours are listed, so longer bonds may be left out.", "The remaining notes are on the crystal's structure and ground state.", "The gap of an oxide of Zn, Cd, In or tetravalent Sn in r²SCAN is often half the real one."], "caution": "Some of these results are doubtful; see the notes after them.", "structure": {"cell": {"a": 4.76, "c": 3.201}, "sites": [["Sn", "2a", 0, 0, 0], ["O", "4f", 0.3059, 0.3059, 0]], "relaxed_in": "r²SCAN", "starting_structure": "a calculated one from the Materials Project"}, "values": {"host_band_gap_eV": 2.84, "stable_charges": [1, 0, -1], "transition_levels": [{"charges": "+1/0", "above_valence_band_eV": 0.57, "below_conduction_band_eV": 2.27}, {"charges": "0/-1", "above_valence_band_eV": 0.71, "below_conduction_band_eV": 2.14}]}, "ground_state": {"method": "r²SCAN", "program": "our DFT code", "energy_above_hull_meV_per_atom": 0, "magnetic_order": "none"}, "notes_on_the_results": {"notes": ["VASP then ran HSE06 on five of the defect's structures and on the perfect cell, with the atoms held. Those are the states that were stable in r²SCAN or might become so, and the hybrid hasn't tested any other charge. The valence-band top is the perfect cell's highest level, moved by r²SCAN's step from its k-point to the true top, and the gap of 2.8 eV is HSE06's by our DFT code. These values leave out spin–orbit coupling, which hardly changes the ground state's gap.", "As the Fermi level rises through the gap, the defect's charge goes from +1 to 0, then −1. (+1/0) lies 0.57 eV above the valence-band top and 2.27 eV below the conduction-band bottom. (0/−1) lies 0.71 eV above the valence-band top and 2.14 eV below the conduction-band bottom.", "Counting from the valence-band top, the study from r²SCAN's energies, in the same gap, has (+1/0) at 0.00 eV; (0/−1) at 1.11 eV. Not all of that study's levels are settled.", "At a charge of −1, it has 6 O at 1.96 Å, where Sn had 6 O at 2.06 Å. At a charge of 0, with one unpaired electron and 76% of the atoms' spin on one O, it has 6 O at 1.89 to 2.03 Å, where Sn had 6 O at 2.06 Å. At a charge of +1, it has 6 O at 1.82 to 2.05 Å, where Sn had 6 O at 2.06 Å, and lies 0.3 Å off the site, and one O atom has moved 1.0 Å off its site.", "At a charge of +2, HSE06 leaves a force of 1.5 eV/Å, net of any in the perfect cell, on an atom of a localised state that misses being stable by 0.32 eV, so that state might gain up to some tenths of an eV by relaxing.", "The charge 0 is stable by only 0.07 eV, which is within this method's error, so it may not be stable at all. In the study in r²SCAN, the last hole at a charge of +1 is bound hardly more deeply, if at all, than one that traps itself in the perfect crystal, which gains 0.19 eV with its self-interaction avoided. So it may belong or pass to the host, and that charge may not be stable. HSE06 often makes so wide a gap too narrow, by a few tenths of an eV or, in the widest, by over 2 eV, so levels may lie further from one edge or both than is given, and one just inside the true gap may be missed.", "The remaining notes are on the crystal's structure and ground state.", "The crystal's relaxation began in space group Pnnm with 6 atoms in the primitive cell, and ended within 0.03 Å of the higher symmetry of space group P4_2/mnm."]}, "run_times": {"this_property": ["Our DFT code, r²SCAN single point (6 atoms, 175 k-points): 5 s on 4 vCPUs (AMD EPYC).", "Our DFT code, HSE06 single point (6 atoms, 175 k-points): 10 s on 16 vCPUs (AMD EPYC).", "Our DFT code, r²SCAN single point with band energies (6 atoms, 250 k-points, bands at 4 k-points): 5 s on 4 vCPUs (AMD EPYC).", "Our DFT code, r²SCAN DFPT Γ-point phonons, permittivity and Born charges with their ground state (6 atoms, 192 k-points, further k-points of its own for the field's response): 42 s on 4 vCPUs (AMD EPYC).", "pydefect, finite-size charge corrections, 21 runs: 2 to 4 s each on 4 vCPUs, summing to 48 s.", "Its runs, timed or not, include those on the perfect crystal, and the semilocal search for the defect's structures."]}}